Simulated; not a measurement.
{"film": "amorphous AlN", "guest": "Ge", "charge": "0", "method": "Plane-wave PAW DFT in our DFT code, at Γ, in fixed periodic cells with one added atom of the guest. Many starts were proposed by a learned potential, and r²SCAN found every structure here, with a cutoff of 330 eV, coarse grids and a held total spin. Energies are single points at those structures, with a free spin and the program's search for lower electronic states, in r²SCAN, r²SCAN+rVV10 and PBEsol at 570 eV, and in HSE06 and DD-PBE0 at 510 eV. (The cutoffs are smooth, and the program's warnings quote their upper ends, 10% higher.) Another method may prefer another site, spin or path than r²SCAN's. DD-PBE0 is PBE0 with 1/ε∞ of exact exchange, here 0.23. A full shell with a wide gap was tested for a magnetic state only in r²SCAN. There is no spin–orbit coupling, and no thermal or zero-point term. A cell's highest filled and lowest empty Kohn–Sham levels are given where they lie at the guest, shifted for its images, which can put them outside the gap.", "cells": "The film is modelled by 6 periodic cells, with no surface, which were chosen from 12 for a low energy and a wide gap. First the learned potential PET-MAD-S 1.6 quenched them from the melt at a median rate of about 100 K/ps, with springs to keep hot anions from pairing. r²SCAN, in an earlier build of our DFT code, then aged each by keeping whichever of over 100 local disturbances lowered it, and r²SCAN+rVV10 relaxed it to zero stress. This record uses 3 of them.", "check_against_measurements": "This film and charge haven't been checked. In the method's main check, which it missed, singly charged ions' barriers in SiO₂ and As₂Se₃ were about a quarter too low. Six looser comparisons were from 56% too low to 31% too high, and four disputed or doubtful measurements were missed by factors of 2 to 9.", "known_errors": "Cells' barriers scatter by a median 21% of their mean. A missed chain leaves a barrier too high, and a missed site too low. Searched twice as hard from another seed, 11 barriers under 2.8 eV moved by a mean of 7% (37% at worst). Higher ones are usually too high: 11 moved by a mean of 12% (39% at worst), mostly downwards. The RPA, at r²SCAN's structures, differed from 113 full shells' barriers by a mean of 4%, and VASP's r²SCAN from 14 barriers by 1%. In cells four times as large, 9 barriers at charge +1 moved by a mean of 1.4%, and 3 other saddles weren't found again. Real films have rarer and deeper traps, and other defects, than a few small cells do.", "film_alone": {"atoms_in_a_cell": {"Al": 54, "N": 54}, "density_g_per_cm3": 3.11, "r²SCAN_permittivity_at_Γ_as_a_median_of_three_cells": {"static": 9.71, "optical": 4.26}, "gap_at_Γ_eV": {"r²SCAN": 2.81, "r²SCAN+rVV10": 2.77, "PBEsol": 2.27, "HSE06": 3.54, "DD-PBE0": 4.12}}, "definitions": "A cell's barrier is the highest top on the lowest chain of hops found that takes the guest from its lowest site to a site at least 10 Å away, and counts from the lowest site. The search, in r²SCAN, pulled the guest from the low sites in many directions, ran elastic bands between some of them, converged the saddles that mattered, and relaxed to both sides of each. The other methods were run only at the first site and r²SCAN's one or two highest tops, so they can miss their own highest. It's that atom's own barrier, with no field and no other defect. The charge is the whole cell's, and the barrier has no correction for its images. The film's strain energy is that of its atoms as they stand, with the guest taken away, over the untouched film. Its lasting change compares the last site with the first, each emptied and relaxed. Two of the film's atoms count as bonded up to 0.33 Å over their covalent radii's sum, unless both are Si, Ge, B or P and they share two or more N, O or C neighbours. A bond is listed as broken or made only if their distance also changes by over 0.5 Å, and a metal's contacts with metals, Si or Ge aren't listed.", "this_charge's_mean_energy_over_the_stablest_at_mid-gap_eV": {"r²SCAN": 0.0, "HSE06": 0.31}, "mean_barrier_eV": {"r²SCAN": 4.37, "r²SCAN+rVV10": 4.36, "PBEsol": 3.88, "HSE06": 4.38, "DD-PBE0": 4.36}, "methods_spread_percent_of_r²SCAN's": 11, "methods_agree_on_the_cells'_order": true, "rates": {"about": "log₁₀ of the rate a second of such a move, from each method's mean barrier, with an assumed prefactor of 10¹³ a second, no field, and the film and the charge unchanged. An error of 0.2 eV is 1.5 powers of ten at 400 °C.", "100 °C": {"r²SCAN": -46.0, "r²SCAN+rVV10": -45.9, "PBEsol": -39.4, "HSE06": -46.2, "DD-PBE0": -45.9, "r²SCAN's_slowest_and_fastest_cells": [-50.7, -39.1]}, "400 °C": {"r²SCAN": -19.7, "r²SCAN+rVV10": -19.6, "PBEsol": -16.0, "HSE06": -19.8, "DD-PBE0": -19.6, "r²SCAN's_slowest_and_fastest_cells": [-22.3, -15.9]}}, "by_cell": {"cell 1": {"search": "15 paths that a learned potential proposed, 293 pulls and 15 bands met 90 sites and 61 converged saddles, in 10,103 force calls, of which the last 5,032 gained little or nothing.", "barrier_eV": {"r²SCAN": 4.54, "r²SCAN+rVV10": 4.52, "PBEsol": 3.93, "HSE06": 4.59, "DD-PBE0": 4.56}, "r²SCAN": {"lowest_site": {"film's_bonds_changed": {"broken": {"Al–N": 4}, "made": {"Al–N": 4}}, "neighbours_Å": "N 1.94, N 2.10, Al 2.42, Al 2.59", "guest's_Bader_charge_e": -0.29, "cell's_moment_μB": 0, "highest_filled_level": {"over_the_film's_valence_edge_eV": 1.2, "share_on_the_guest": 0.37}, "film's_strain_energy_eV": 4.23, "atoms_within_3.6_Å_of_the_guest_xyz": "N 1.63 -0.86 0.59; N -1.58 -0.26 1.37; Al -0.05 2.32 -0.67; Al 0.42 -0.84 -2.41; Al 1.52 -0.49 2.37; Al -2.51 -1.40 0.20; Al 2.08 -2.43 -0.41; N -1.82 2.40 -1.19; N -1.46 -2.96 0.15; Al -2.25 0.93 -2.24; N -2.92 -0.59 -1.45; N 0.29 -1.85 2.78; Al 3.35 -0.18 0.26; N 1.03 -2.59 -1.96; N -0.87 0.23 -3.37; Al 2.24 2.50 0.99; Al -0.03 -3.19 1.47; N 0.58 3.43 0.64; Al -1.31 -1.04 3.13; N 0.95 2.58 -2.25; N 2.17 1.29 2.51; Al -2.42 1.10 2.38"}, "highest_top": {"distance_from_the_lowest_site_Å": 5.5, "film's_bonds_changed_since_then": {"broken": {"Al–N": 5}, "made": {"Al–N": 6}}, "neighbours_Å": "N 1.97, N 2.34, Al 2.48, Al 2.51, Al 2.86", "guest's_Bader_charge_e": -0.33, "cell's_moment_μB": 0, "highest_filled_level": {"over_the_film's_valence_edge_eV": 2.06, "share_on_the_guest": 0.26}, "film's_strain_energy_eV": 4.13, "atoms_within_3.6_Å_of_the_guest_xyz": "N 0.76 -1.81 0.16; N 1.28 1.96 -0.09; Al -1.06 -0.36 -2.21; Al -1.03 -2.24 0.27; Al -2.44 0.55 0.21; N -0.27 0.95 2.31; N -1.79 1.37 -1.35; Al 1.55 -1.57 -1.52; Al -0.63 2.65 -0.88; Al 0.35 2.45 1.46; Al 2.86 0.87 0.24; N -2.07 -1.72 -1.38; Al 1.02 -0.18 2.98; N 2.98 -0.35 -1.16; N 0.58 -1.10 -3.04; N 2.57 0.46 2.04; Al 1.89 -2.66 1.30"}, "hops": [{"top_eV": 3.54, "neighbours_at_the_top_Å": "N 1.88, Al 2.38, Al 2.44, Al 2.53, Al 2.63, Al 2.94", "next_site_eV": 1.76, "neighbours_there_Å": "N 2.00, N 2.09, Al 2.27, Al 2.44", "guest_moves_Å": 2.4, "film's_largest_move_Å": 2.6, "lesser_sites_passed": 4}, {"top_eV": 4.02, "neighbours_at_the_top_Å": "N 1.99, N 2.25, Al 2.37, Al 2.42, N 2.44, Al 2.46, Al 2.62", "next_site_eV": 3.31, "neighbours_there_Å": "N 1.91, N 2.00, Al 2.32, Al 2.34, Al 2.85", "guest_moves_Å": 3.5, "film's_largest_move_Å": 1.4, "lesser_sites_passed": 2}, {"top_eV": 4.54, "neighbours_at_the_top_Å": "N 1.97, N 2.34, Al 2.48, Al 2.51, Al 2.86", "next_site_eV": 3.05, "neighbours_there_Å": "N 1.99, N 2.06, Al 2.40, Al 2.44, Al 2.47", "guest_moves_Å": 1.4, "film's_largest_move_Å": 1.0, "lesser_sites_passed": 1}, {"top_eV": 3.84, "neighbours_at_the_top_Å": "N 1.93, Al 2.40, Al 2.42, Al 2.56", "next_site_eV": 2.58, "neighbours_there_Å": "N 1.88, N 2.18, Al 2.37, N 2.39, Al 2.54, Al 2.69", "guest_moves_Å": 1.9, "film's_largest_move_Å": 1.0}, {"top_eV": 3.83, "neighbours_at_the_top_Å": "N 1.81, N 2.12, Al 2.33, Al 2.76, Al 2.90", "next_site_eV": 2.13, "neighbours_there_Å": "N 1.90, N 2.04, Al 2.30, Al 2.44, Al 2.57", "guest_moves_Å": 1.3, "film's_largest_move_Å": 1.3, "lesser_sites_passed": 1}, {"top_eV": 2.94, "neighbours_at_the_top_Å": "N 2.28, Al 2.31, N 2.37, N 2.41, Al 2.43, Al 2.56, Al 2.63", "next_site_eV": 0.0, "neighbours_there_Å": "N 1.94, N 2.10, Al 2.42, Al 2.59", "guest_moves_Å": 1.8, "film's_largest_move_Å": 1.3}], "film's_bonds_changed_at_the_end": "none", "lasting_change_in_the_film_eV": 0.0}}, "cell 2": {"search": "5 paths that a learned potential proposed, 363 pulls and 16 bands met 154 sites and 43 converged saddles, in 15,065 force calls, of which the last 5,256 gained little or nothing.", "barrier_eV": {"r²SCAN": 3.86, "r²SCAN+rVV10": 3.85, "PBEsol": 3.46, "HSE06": 3.84, "DD-PBE0": 3.83}, "r²SCAN": {"lowest_site": {"film's_bonds_changed": {"broken": {"Al–N": 5}, "made": {"Al–N": 2}}, "neighbours_Å": "N 1.87, N 1.92, N 2.14, Al 2.44, Al 2.91", "cell's_moment_μB": 0, "film's_strain_energy_eV": 5.37, "atoms_within_3.6_Å_of_the_guest_xyz": "N -0.90 0.43 1.58; N -0.02 1.49 -1.21; N 2.11 0.17 0.29; Al 1.71 -1.52 -0.87; Al 1.83 1.87 -0.45; Al -0.34 -1.05 2.57; Al -2.69 -0.10 0.84; Al 0.21 0.42 -2.85; Al -1.02 -2.72 0.17; Al -1.58 2.53 -0.70; N -2.59 -1.62 -0.36; N 0.47 -2.91 -0.95; N 1.88 -0.48 -2.48; N 1.43 -1.62 2.38; Al -0.93 2.22 2.28; Al 2.51 -0.19 2.18; N -3.08 1.55 0.02; N -1.11 -2.60 2.04; N -1.00 -1.05 -3.20; N -0.77 3.40 0.82"}, "highest_top": {"distance_from_the_lowest_site_Å": 6.0, "film's_bonds_changed_since_then": {"broken": {"Al–N": 5}, "made": {"Al–N": 7}}, "neighbours_Å": "N 1.91, N 2.20, N 2.34, Al 2.54, Al 2.75", "cell's_moment_μB": 0, "highest_filled_level": {"over_the_film's_valence_edge_eV": 0.57, "share_on_the_guest": 0.23}, "lowest_empty_level": {"over_the_film's_valence_edge_eV": 2.8, "share_on_the_guest": 0.36}, "film's_strain_energy_eV": 7.98, "atoms_within_3.6_Å_of_the_guest_xyz": "N 1.02 1.27 0.98; N -1.14 -1.82 0.47; N -2.15 0.88 -0.24; N -0.45 -1.14 -2.20; Al -2.17 -0.99 -0.87; Al 2.55 1.01 -0.17; Al 0.14 -2.52 -1.08; Al 0.17 2.89 0.69; Al 1.39 -0.83 -2.73; N 2.57 0.45 -1.96; Al 1.42 0.99 2.77; Al -0.44 -2.80 1.93; N 0.10 3.40 -1.02"}, "hops": [{"top_eV": 2.81, "neighbours_at_the_top_Å": "N 1.84, N 1.87, N 2.06, Al 2.20", "next_site_eV": 1.23, "neighbours_there_Å": "N 1.88, N 1.95, N 1.96, Al 2.26", "guest_moves_Å": 3.4, "film's_largest_move_Å": 1.5, "lesser_sites_passed": 1}, {"top_eV": 2.93, "neighbours_at_the_top_Å": "N 1.86, N 1.89, Al 2.54, Al 2.73, Al 2.90, Al 2.91", "next_site_eV": 2.45, "neighbours_there_Å": "N 1.88, N 1.90, Al 2.42, Al 2.97", "guest_moves_Å": 2.8, "film's_largest_move_Å": 1.3, "lesser_sites_passed": 2}, {"top_eV": 3.16, "top_is": "the highest point of a pull or a band, as no saddle converged", "neighbours_at_the_top_Å": "N 1.84, N 1.97, N 2.05, Al 2.22, Al 2.41", "next_site_eV": 1.62, "neighbours_there_Å": "N 1.89, N 1.94, Al 2.41, N 2.41", "guest_moves_Å": 0.4, "film's_largest_move_Å": 1.6}, {"top_eV": 3.05, "neighbours_at_the_top_Å": "N 1.85, N 1.92, Al 2.67, Al 2.83", "next_site_eV": 0.93, "neighbours_there_Å": "N 1.96, N 2.11, N 2.17, Al 2.47, Al 2.94", "guest_moves_Å": 2.4, "film's_largest_move_Å": 0.4}, {"top_eV": 3.86, "neighbours_at_the_top_Å": "N 1.91, N 2.20, N 2.34, Al 2.54, Al 2.75", "next_site_eV": 0.78, "neighbours_there_Å": "N 1.95, N 2.04, N 2.07, Al 2.48", "guest_moves_Å": 4.4, "film's_largest_move_Å": 0.9, "lesser_sites_passed": 1}, {"top_eV": 3.4, "neighbours_at_the_top_Å": "N 1.85, N 2.09, Al 2.39, Al 2.48, N 2.50, Al 2.58, Al 2.85", "next_site_eV": 1.04, "neighbours_there_Å": "N 2.21, Al 2.39, Al 2.48, Al 2.66, Al 2.93", "guest_moves_Å": 4.4, "film's_largest_move_Å": 1.8, "lesser_sites_passed": 1}], "film's_bonds_changed_at_the_end": {"broken": {"Al–N": 5}, "made": {"Al–N": 7}}, "lasting_change_in_the_film_eV": 0.06}}, "cell 3": {"search": "5 paths that a learned potential proposed, 595 pulls and 36 bands met 228 sites and 51 converged saddles, in 23,409 force calls, of which the last 4,875 gained little or nothing.", "barrier_eV": {"r²SCAN": 4.72, "r²SCAN+rVV10": 4.7, "PBEsol": 4.25, "HSE06": 4.7, "DD-PBE0": 4.69}, "r²SCAN": {"lowest_site": {"film's_bonds_changed": {"broken": {"Al–N": 5}, "made": {"Al–N": 3}}, "neighbours_Å": "N 1.99, N 2.08, Al 2.51, Al 2.52, Al 2.73", "guest's_Bader_charge_e": -0.39, "cell's_moment_μB": 0, "highest_filled_level": {"over_the_film's_valence_edge_eV": 0.15, "share_on_the_guest": 0.25}, "film's_strain_energy_eV": 3.21, "atoms_within_3.6_Å_of_the_guest_xyz": "N -0.69 1.86 -0.18; N 1.34 -1.19 -1.05; Al -1.48 -1.33 -1.53; Al 1.45 0.28 2.04; Al -1.99 -1.44 1.19; Al 0.38 -2.76 -0.44; Al 0.23 2.57 1.26; N -0.39 -2.59 1.24; Al 1.29 -0.15 -2.68; Al -2.45 1.65 0.61; N 0.31 1.39 -2.76; N -2.43 0.24 1.98; Al 2.97 -1.16 0.02; Al 0.32 2.76 -1.56; N 1.97 1.99 1.65; N 0.25 -0.41 3.26; N 2.51 -1.20 1.87; N -2.98 -1.59 -0.39; Al 0.85 -2.07 2.59; Al -1.17 0.76 3.23"}, "highest_top": {"distance_from_the_lowest_site_Å": 3.1, "film's_bonds_changed_since_then": {"broken": {"Al–N": 4}, "made": {"Al–N": 5}}, "neighbours_Å": "N 1.84, N 2.11, Al 2.31, Al 2.85, Al 2.88", "guest's_Bader_charge_e": -0.26, "cell's_moment_μB": 0, "highest_filled_level": {"over_the_film's_valence_edge_eV": 0.96, "share_on_the_guest": 0.23}, "film's_strain_energy_eV": 6.47, "atoms_within_3.6_Å_of_the_guest_xyz": "N -0.93 1.55 0.34; N 1.75 -0.67 -0.97; Al -0.51 -1.08 1.98; Al -0.20 2.39 -1.06; Al -2.56 0.60 0.18; Al 1.72 -1.91 0.56; N -0.32 0.89 -2.52; N 0.05 -2.56 1.08; Al 1.53 0.70 -2.28; Al 1.74 0.65 2.16; Al -1.33 -2.53 -0.29; N -2.70 -1.26 -0.15; N 1.61 2.34 -1.38; N -0.66 -2.44 -2.08; Al -1.03 -0.79 -3.07; Al 1.27 -2.38 -1.95; N 2.90 -0.83 1.57"}, "hops": [{"top_eV": 4.72, "neighbours_at_the_top_Å": "N 1.84, N 2.11, Al 2.31, Al 2.85, Al 2.88", "next_site_eV": 2.66, "neighbours_there_Å": "N 1.88, N 1.96, N 2.44, Al 2.51, Al 2.81", "guest_moves_Å": 4.1, "film's_largest_move_Å": 1.5, "lesser_sites_passed": 3}, {"top_eV": 3.74, "neighbours_at_the_top_Å": "N 1.92, N 1.97, N 2.41, N 2.50, Al 2.86", "next_site_eV": 2.68, "neighbours_there_Å": "N 1.84, N 1.88, N 2.25, Al 2.47", "guest_moves_Å": 1.5, "film's_largest_move_Å": 1.2, "lesser_sites_passed": 2}, {"top_eV": 3.99, "neighbours_at_the_top_Å": "N 1.75, Al 2.54, Al 2.56, Al 2.72", "next_site_eV": 2.54, "neighbours_there_Å": "N 1.81, N 1.90, N 2.40, Al 2.43, Al 2.79, Al 2.93", "guest_moves_Å": 1.7, "film's_largest_move_Å": 1.2}, {"top_eV": 4.47, "neighbours_at_the_top_Å": "N 1.92, N 2.17, N 2.43, Al 2.81", "next_site_eV": 0.71, "neighbours_there_Å": "N 1.88, N 1.97, N 1.98, Al 2.44", "guest_moves_Å": 0.9, "film's_largest_move_Å": 1.8, "lesser_sites_passed": 1}, {"top_eV": 4.5, "neighbours_at_the_top_Å": "N 2.06, N 2.19, Al 2.31, Al 2.31", "next_site_eV": 1.93, "neighbours_there_Å": "N 1.85, N 2.15, Al 2.50, Al 2.56, Al 2.63", "guest_moves_Å": 3.8, "film's_largest_move_Å": 1.9, "lesser_sites_passed": 4}, {"top_eV": 3.22, "neighbours_at_the_top_Å": "N 1.98, N 2.10, Al 2.69, Al 2.92", "next_site_eV": 3.32, "neighbours_there_Å": "N 2.11, N 2.21, Al 2.56, Al 2.69, Al 2.86", "guest_moves_Å": 2.1, "film's_largest_move_Å": 0.4}], "film's_bonds_changed_at_the_end": {"broken": {"Al–N": 6}, "made": {"Al–N": 9}}, "lasting_change_in_the_film_eV": 1.15}}}, "doubts": ["Some of these results are doubtful; see the notes after them."], "notes_on_the_results": {"doubts": ["In cell 3 the guest leaves the film damaged, so a lower way probably exists, which may be a collective one."]}, "run_times": ["further relaxations at one charge, in r²SCAN at the searches' cutoff, in our DFT code, 3 runs (109 atoms): 622 to 1,002 s each on 8 vCPUs (AMD EPYC 9755).", "a stretch of the search for hops, in r²SCAN at the searches' cutoff, in our DFT code, 9 runs (109 atoms): 1,110 to 7,798 s each on 16 vCPUs (AMD EPYC, Intel Xeon).", "searches for saddles and their ends with a learned potential, and not DFT, 6 runs (109 atoms): 264 to 771 s each on one shared H100.", "saddles from proposed paths, in r²SCAN at the searches' cutoff, in our DFT code, 3 runs (109 atoms): 2,691 to 5,829 s each on 8 vCPUs (Intel Xeon).", "bands that could complete a lower chain, in r²SCAN at the searches' cutoff, in our DFT code, 4 runs (109 atoms): 28 to 61 s each on one H100.", "single points in r²SCAN, with the search for lower states, in our DFT code, 12 runs (108 to 109 atoms): 88 to 958 s each on 8 vCPUs (AMD EPYC, AMD EPYC 9755, Intel Xeon).", "single points in r²SCAN, then r²SCAN+rVV10, then PBEsol, with the search for lower states, in our DFT code, 6 runs (109 atoms): 118 to 438 s each on 8 vCPUs (AMD EPYC, AMD EPYC 9755, Intel Xeon).", "single points in HSE06, then DD-PBE0, with the search for lower states, in our DFT code, 6 runs (109 atoms): 23 to 37 s each on one H100.", "relaxations of the film with the guest taken out, in r²SCAN at the searches' cutoff, in our DFT code, 3 runs (108 atoms): 181 to 576 s each on 4 vCPUs (AMD EPYC 9755, Intel Xeon).", "a stretch of the search for hops, in r²SCAN at the searches' cutoff, in our DFT code (109 atoms): 495 s on one H100."]}